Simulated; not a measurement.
{"formula": "C13H13ClN4O6", "space_group": "P-1", "property": "orbital make-up of the electronic states", "method": {"name": "r²SCAN+rVV10, with Löwdin's projections of the states", "program": "our DFT code", "known_error": "In our tests on 61 crystals, our DFT code and VASP agreed within 0.05 eV on a centre and 1 point on a share nine times in ten, but another choice of orbitals often changes a share by 10 to 60% of itself, and typically moves a centre by 0.1 eV, or by 0.3 for an early metal's d and 0.7 for a metal's p."}, "notes": ["Our DFT code projects the states on free atoms' orbitals, made orthogonal by Löwdin's method, and our own script averages over energy, so counts and shares are approximate.", "A shell's centre is the mean energy of the middle 80% of its filled states, over all its element's atoms, and its marks are the means around their 10% and 90% points. Its count includes its share of the bonds, so a formally empty shell has one too.", "What a shell has below the lowest energy that is counted, as in the 2s bands of N, O and F, is left out, so its count can be short.", "Energies are from the valence-band top, and states are counted down to −12 eV. A shell may have gaps between its marks, so its centre is a mean and needn't be a level. Weight in a distant band can pull a mark far out, and the centre too.", "The shares of the highest filled and the lowest empty state are means over any states that are degenerate with them. Those within 0.3 eV can differ, since a flatter band nearby can outweigh that state.", "The rest of the states lies in shells that aren't named, such as most elements' outer s, or in no orbital, as between the atoms.", "The remaining notes are on the crystal's structure and ground state.", "In a crystal of molecules, the gap in r²SCAN+rVV10 was typically 35 to 45% narrower than by G₀W₀ in our tests."], "caution": "The crystal's structure or ground state is in some doubt; see the notes after the results.", "structure": {"cell": {"a": 8.291, "b": 8.517, "c": 10.468, "alpha": 76.2, "beta": 89.94, "gamma": 92.05}, "sites": [["C", "2i", 0.0302, 0.291, 0.133], ["C", "2i", 0.0287, 0.6679, 0.5559], ["C", "2i", 0.1226, 0.8532, 0.6814], ["C", "2i", 0.1619, 0.0721, 0.2674], ["C", "2i", 0.1709, 0.1193, 0.7474], ["C", "2i", 0.2036, 0.0186, 0.6643], ["C", "2i", 0.213, 0.7176, 0.7728], ["C", "2i", 0.2495, 0.2704, 0.7273], ["C", "2i", 0.2848, 0.2452, 0.0778], ["C", "2i", 0.2936, 0.111, 0.1844], ["C", "2i", 0.3183, 0.0681, 0.5637], ["C", "2i", 0.3607, 0.321, 0.6253], ["C", "2i", 0.3956, 0.2193, 0.5437], ["H", "2i", 0.0067, 0.6727, 0.4529], ["H", "2i", 0.0842, 0.3607, 0.3883], ["H", "2i", 0.118, 0.5775, 0.5936], ["H", "2i", 0.083, 0.0841, 0.8267], ["H", "2i", 0.1392, 0.532, 0.9423], ["H", "2i", 0.1532, 0.9726, 0.3537], ["H", "2i", 0.2218, 0.3486, 0.7914], ["H", "2i", 0.347, -0.0127, 0.5018], ["H", "2i", 0.3863, 0.2825, 0.0106], ["H", "2i", 0.3997, 0.0392, 0.2017], ["H", "2i", 0.4215, 0.439, 0.6101], ["H", "2i", 0.4852, 0.4652, 0.184], ["H", "2i", 0.4829, 0.2572, 0.4641], ["O", "2i", 0.0929, 0.6501, 0.162], ["O", "2i", 0.0914, 0.8271, 0.5581], ["O", "2i", 0.2623, 0.7365, 0.3157], ["O", "2i", 0.3106, 0.4913, 0.256], ["O", "2i", 0.3622, 0.7421, 0.102], ["O", "2i", 0.4087, 0.5573, 0.8493], ["N", "2i", 0.0319, 0.1629, 0.2393], ["N", "2i", 0.1129, 0.6393, 0.8754], ["N", "2i", 0.1548, 0.3351, 0.0518], ["N", "2i", 0.3581, 0.686, 0.7517], ["Cl", "2i", 0.2568, 0.6578, 0.2081]], "relaxed_in": "r²SCAN+rVV10", "starting_structure": "a measured one from the Crystallography Open Database"}, "values": {"filled_shells": {"C 2p": {"electrons_per_atom": 2.6, "centre_eV": -5.03, "lower_mark_eV": -9.3, "upper_mark_eV": -1.1}, "H 1s": {"electrons_per_atom": 0.6, "centre_eV": -5.78, "lower_mark_eV": -9.8, "upper_mark_eV": -2.6}, "O 2p": {"electrons_per_atom": 4.6, "centre_eV": -3.58, "lower_mark_eV": -8.1, "upper_mark_eV": -0.9}, "N 2p": {"electrons_per_atom": 3.2, "centre_eV": -5.14, "lower_mark_eV": -9.6, "upper_mark_eV": -1.0}, "Cl 3p": {"electrons_per_atom": 1.4, "centre_eV": -7.82, "lower_mark_eV": -8.1, "upper_mark_eV": -6.0}}, "shares_within_0.3_eV_of_the_valence_band_top_percent": {"N 2p": 40, "O 2p": 30, "C 2p": 28, "the rest": 2}, "shares_within_0.3_eV_of_the_conduction_band_bottom_percent": {"C 2p": 68, "N 2p": 26, "O 2p": 2, "the rest": 4}, "shares_of_the_highest_filled_state_percent": {"N 2p": 36, "O 2p": 32, "C 2p": 31, "the rest": 1}, "shares_of_the_lowest_empty_state_percent": {"C 2p": 68, "N 2p": 26, "O 2p": 2, "the rest": 4}}, "ground_state": {"method": "r²SCAN+rVV10", "program": "our DFT code", "energy_above_hull_meV_per_atom": 518, "magnetic_order": "none"}, "notes_on_the_results": {"notes": ["The remaining notes are on the crystal's structure and ground state.", "The crystal's relaxation moved far from the starting structure.", "Its volume ends 6% smaller and its cell's c ends 10% shorter than in the measured structure from which it began. The calculation leaves out thermal and zero-point expansion."]}, "run_times": {"this_property": ["Our DFT code, r²SCAN+rVV10 single point with density of states (74 atoms, 3×3×3 k-mesh, 294-point k-mesh for the density of states): 4.9 min on 16 vCPUs (Intel Xeon)."]}}